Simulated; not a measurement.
{"material": "Ga0.75Sc0.25N with Al on 16.7% of the cation sites, stress-free", "wanted": "its permittivity, stiffness and piezoelectric constants", "series": ["Ga0.75Sc0.25N with 8 X on cation sites, in a cell of 48 formula units, stress-free: the element X changes", "Ga0.75Sc0.25N with n Al on cation sites, in a cell of 48 formula units, stress-free: the number n changes"], "method": "Plane-wave PAW DFT in our DFT code, at 0 K, in a neutral periodic cell of 48 formula units, Ga28Sc12Al8N48, with a smooth cutoff centred at 570 eV (510 in HSE06). Structures were searched with the learned potential PET-MAD, and relaxed on the forces of r²SCAN+rVV10. The cations are in one fixed quasi-random arrangement. The cell's a and c are relaxed, and it keeps its hexagonal shape. Values in r²SCAN, PBEsol, LDA and HSE06 are each relaxed again in that functional, on its own lattice. Gaps are between the last filled and the first empty level on four k-points that include Γ, after a search for lower electronic states. Optical permittivities and Born charges are by perturbation theory, on k-points that our DFT code refines. The ions' harmonic response, the stiffness and the Berry phases are by finite differences on a shifted 2×2×2 k-mesh, and in HSE06 on those four points.", "definitions": "Permittivities are relative and at fixed strain, stiffnesses are at fixed field, and piezoelectric constants are the proper ones. All are those of one domain, with no part from moving walls, hopping defects or a change of phase. Axis 3 is c, from a cation to the anion that it bonds along c, and the tensors are averaged about it. d33f = e33/C33 and e31f = e31 − e33·C13/C33 are a clamped film's, kt² = e33²/(e33² + ε₀·ε33·C33), and the sound speed is the longitudinal one at open circuit. The effective polar frequency is that at which one vibration with all the Born charges' strength would give the ions' part of the permittivity. The shifts are means along axis 3, for a field or a strain along it, and linearity is tested only there. Coordinations are Hoppe's effective ones.", "known_errors": ["Mean errors of r²SCAN+rVV10 against measurements at room temperature, with marks that were set beforehand: undoped wurtzites' stiffness, 5% on 15 values (mark 10%); undoped wurtzites' piezoelectric constants, 17% on 6 values (mark 20%); undoped wurtzites' static permittivity, 8% on 5 values (mark 15%); d33 in wurtzite alloys other than AlScN, 57% on 4 values (mark 30%), which misses; their gain in d33, 37% on 6 changes with doping (mark 50%); wurtzites' optical permittivity, 12% on 11 values (mark 10%) and 37% on 5 changes with doping (mark 50%), which misses.", "For GaN alone, the sizes were off by these amounts: static permittivity +0 to +1% (2 values); stiffness −2 to +5% (5 values); optical permittivity +1% (1 value).", "Most alloys' measured values are films' or resonators', and laboratories differ by up to about half, so that error may not all be the method's. Strained films, GaN's piezoelectric constants and hosts other than AlN, GaN and ZnO weren't checked against measurements.", "Against denser k-meshes, in three alloys, the semilocal permittivities, stiffnesses and e33 moved by 0.2% at most, and the shears' e by under 2%.", "In 8 polar cells VASP, along our DFT code's patterns of shifts, differed on average by 12.6% in the ions' part of ε33, 1.2% in e33 and 0.3% in C33.", "In 12 nitride alloys, the standard deviation between two or three quasi-random arrangements was 0 to 8% in e33, 1 to 12% in d33f and 0 to 5% in ε33."], "phases": {"wurtzite": {"static_permittivity_33": {"r²SCAN+rVV10": 12.39, "r²SCAN": 12.44, "PBEsol": 13.12, "LDA": 12.77, "HSE06": 12.06}, "static_permittivity_11": {"r²SCAN+rVV10": 10.08, "r²SCAN": 10.15, "PBEsol": 10.67, "LDA": 10.38, "HSE06": 9.79}, "optical_permittivity_33": {"r²SCAN+rVV10": 5.62, "r²SCAN": 5.61, "PBEsol": 6.12, "LDA": 6.02, "HSE06": 5.29}, "optical_permittivity_11": {"r²SCAN+rVV10": 5.46, "r²SCAN": 5.45, "PBEsol": 5.92, "LDA": 5.83, "HSE06": 5.14}, "e33_C_per_m2": {"r²SCAN+rVV10": 1.67, "r²SCAN": 1.59, "PBEsol": 1.66, "LDA": 1.76, "HSE06": 1.62}, "e31_C_per_m2": {"r²SCAN+rVV10": -0.56, "r²SCAN": -0.53, "PBEsol": -0.55, "LDA": -0.59, "HSE06": -0.53}, "e15_C_per_m2": {"r²SCAN+rVV10": -0.28, "r²SCAN": -0.25, "PBEsol": -0.27, "LDA": -0.3, "HSE06": -0.26}, "d33_pm_per_V": {"r²SCAN+rVV10": 9.9, "r²SCAN": 9.2, "PBEsol": 10.6, "LDA": 10.9, "HSE06": 9.3}, "d31_pm_per_V": {"r²SCAN+rVV10": -3.9, "r²SCAN": -3.6, "PBEsol": -4.2, "LDA": -4.3, "HSE06": -3.6}, "d15_pm_per_V": {"r²SCAN+rVV10": -3.2, "r²SCAN": -2.9, "PBEsol": -3.4, "LDA": -3.6, "HSE06": -2.9}, "d33f_pm_per_V": {"r²SCAN+rVV10": 6.3, "r²SCAN": 5.96, "PBEsol": 6.63, "LDA": 6.73, "HSE06": 6.03}, "e31f_C_per_m2": {"r²SCAN+rVV10": -1.33, "r²SCAN": -1.23, "PBEsol": -1.34, "LDA": -1.45, "HSE06": -1.26}, "thickness_coupling_kt2_percent": {"r²SCAN+rVV10": 8.8, "r²SCAN": 7.9, "PBEsol": 8.7, "LDA": 9.5, "HSE06": 8.4}, "C33_GPa": {"r²SCAN+rVV10": 266, "r²SCAN": 266, "PBEsol": 250, "LDA": 262, "HSE06": 268}, "C11_GPa": {"r²SCAN+rVV10": 308, "r²SCAN": 306, "PBEsol": 292, "LDA": 308, "HSE06": 313}, "C12_GPa": {"r²SCAN+rVV10": 144, "r²SCAN": 140, "PBEsol": 138, "LDA": 149, "HSE06": 141}, "C13_GPa": {"r²SCAN+rVV10": 122, "r²SCAN": 119, "PBEsol": 118, "LDA": 127, "HSE06": 120}, "C44_GPa": {"r²SCAN+rVV10": 85, "r²SCAN": 86, "PBEsol": 79, "LDA": 83, "HSE06": 89}, "sound_speed_along_c_km_per_s": {"r²SCAN+rVV10": 7.67, "r²SCAN": 7.67, "PBEsol": 7.45, "LDA": 7.56, "HSE06": 7.71}, "gap_eV": {"r²SCAN+rVV10": 3.15, "r²SCAN": 3.16, "PBEsol": 2.67, "LDA": 2.88, "HSE06": 3.94}, "lattice_constants_A": {"r²SCAN+rVV10": [3.257, 5.15], "r²SCAN": [3.262, 5.164], "PBEsol": [3.259, 5.154], "LDA": [3.23, 5.106], "HSE06": [3.261, 5.157]}, "what_explains_them_in_r²SCAN+rVV10": {"c_over_a": 1.581, "mean_u": 0.3851, "least_and_most_buckling_of_a_column_A": [0.44, 0.65], "volume_per_cation_site_A3": 23.65, "density_g_per_cm3": 4.943, "by_element": {"Ga": {"coordination": 4.0, "bond_A": 1.955, "bader_charge_e": 1.64, "born_charge_11_33_e": [2.67, 2.77], "shift_against_N_pm_per_MV_per_cm": 0.26, "shift_against_N_pm_per_percent_of_strain": 0.87}, "Al": {"coordination": 4.0, "bond_A": 1.905, "bader_charge_e": 2.49, "born_charge_11_33_e": [2.67, 2.78], "shift_against_N_pm_per_MV_per_cm": 0.24, "shift_against_N_pm_per_percent_of_strain": 0.76}, "Sc": {"coordination": 4.0, "bond_A": 2.074, "bader_charge_e": 1.89, "born_charge_11_33_e": [3.01, 3.29], "shift_against_N_pm_per_MV_per_cm": 0.42, "shift_against_N_pm_per_percent_of_strain": 2.37}, "N": {"coordination": 3.9, "bond_A": 1.967, "bader_charge_e": -1.85, "born_charge_11_33_e": [-2.75, -2.9]}}, "largest_shear_stress_that_the_held_shape_leaves_GPa": 0.5, "effective_polar_frequency_11_33_per_cm": [561, 488], "ions'_part_of_the_permittivity_33": {"linear": 6.77, "between fields of ±1 MV/cm": 6.77}, "with_the_ions_clamped": {"e33_C_per_m2": -0.81, "C33_GPa": 385}, "ions'_part_of_e33_C_per_m2": {"linear": 2.48, "between strains of ±0.5%": 2.48}}}}, "changes": {"from": "GaN with Sc on 25% of the cation sites, stress-free", "the wurtzite phase's static permittivity along c": {"r²SCAN+rVV10": -0.11, "r²SCAN": -0.13, "PBEsol": -0.09, "LDA": -0.05, "HSE06": -0.07, "methods_agree_on_the_sign": "too close to tell"}, "the wurtzite phase's e33, in C/m²": {"r²SCAN+rVV10": 0.15, "r²SCAN": 0.16, "PBEsol": 0.18, "LDA": 0.18, "HSE06": 0.17, "methods_agree_on_the_sign": "yes"}, "the wurtzite phase's d33 with its plane clamped, in pm/V": {"r²SCAN+rVV10": 0.66, "r²SCAN": 0.66, "PBEsol": 0.85, "LDA": 0.86, "HSE06": 0.7, "methods_agree_on_the_sign": "yes"}, "the wurtzite phase's thickness coupling kt², in %": {"r²SCAN+rVV10": 1.6, "r²SCAN": 1.5, "PBEsol": 1.9, "LDA": 2.0, "HSE06": 1.7, "methods_agree_on_the_sign": "yes"}, "the wurtzite phase's C33, in GPa": {"r²SCAN+rVV10": -3, "r²SCAN": -4, "PBEsol": -6, "LDA": -7, "HSE06": -5, "methods_agree_on_the_sign": "yes"}}, "r²SCAN+rVV10_structure_of_the_wurtzite_phase": {"cell_A": [[9.77, 0.0, 0.0], [0.0, 11.282, 0.0], [0.0, 0.0, 10.3]], "fractional_positions": {"Ga": "0.9980 0.0039 0.0003; 0.1625 0.2522 0.0002; 0.9993 0.1645 0.2527; 0.1615 0.4143 0.2499; 0.9938 0.0012 0.5026; 0.9957 0.1708 0.7508; 0.9991 0.4988 0.9989; 0.1578 0.9170 0.2551; 0.9951 0.4991 0.5039; 0.1568 0.7512 0.5039; 0.9914 0.6634 0.7478; 0.1604 0.9194 0.7485; 0.3296 0.1734 0.2607; 0.5047 0.4115 0.2548; 0.5076 0.2476 0.5016; 0.3331 0.4965 0.0033; 0.5032 0.7472 0.9959; 0.5066 0.9196 0.2563; 0.5105 0.7507 0.5050; 0.5043 0.9136 0.7463; 0.8347 0.2505 0.9998; 0.6695 0.1616 0.2568; 0.8338 0.2498 0.5042; 0.6747 0.1648 0.7484; 0.8363 0.7476 0.0010; 0.8371 0.9167 0.2551; 0.6763 0.5024 0.5064; 0.8383 0.9138 0.7482", "Al": "0.1553 0.2537 0.5023; 0.1589 0.4163 0.7500; 0.0014 0.6696 0.2537; 0.6739 0.9967 0.5037; 0.8367 0.4186 0.7536; 0.6667 0.5023 0.9961; 0.8344 0.7500 0.5021; 0.6770 0.6692 0.7521", "Sc": "0.1569 0.7504 0.9944; 0.3309 0.0011 0.0072; 0.5022 0.2546 0.0008; 0.3331 0.9966 0.4839; 0.3271 0.1652 0.7379; 0.5048 0.4195 0.7414; 0.3316 0.6708 0.2461; 0.3281 0.4954 0.4893; 0.3327 0.6675 0.7427; 0.6725 0.9955 0.9950; 0.8354 0.4149 0.2444; 0.6690 0.6689 0.2449", "N": "0.9987 0.0021 0.1911; 0.1630 0.2491 0.1912; 0.9999 0.1664 0.4429; 0.1489 0.4092 0.4378; 0.9974 0.0056 0.6911; 0.1508 0.2595 0.6853; 0.9984 0.1691 0.9408; 0.1647 0.4169 0.9374; 0.0092 0.5113 0.1884; 0.1543 0.7549 0.1961; 0.9933 0.6654 0.4404; 0.1497 0.9126 0.4425; 0.9980 0.4969 0.6949; 0.1514 0.7540 0.6950; 0.9876 0.6577 0.9348; 0.1582 0.9246 0.9371; 0.3318 0.0029 0.2176; 0.5016 0.2448 0.2048; 0.3257 0.1826 0.4535; 0.5154 0.4138 0.4476; 0.3331 0.9866 0.6873; 0.5110 0.2433 0.6908; 0.3259 0.1725 0.9400; 0.5041 0.4286 0.9417; 0.3342 0.4882 0.1993; 0.5006 0.7624 0.1849; 0.3335 0.6779 0.4526; 0.5195 0.9136 0.4447; 0.3179 0.4920 0.6888; 0.5184 0.7480 0.6937; 0.3368 0.6616 0.9492; 0.4979 0.9089 0.9347; 0.6706 0.9988 0.1971; 0.8333 0.2392 0.1894; 0.6714 0.1587 0.4471; 0.8331 0.4146 0.4456; 0.6722 0.9986 0.6898; 0.8331 0.2570 0.6940; 0.6754 0.1692 0.9363; 0.8297 0.4175 0.9421; 0.6588 0.4957 0.1796; 0.8475 0.7535 0.1909; 0.6750 0.6667 0.4464; 0.8316 0.9128 0.4462; 0.6853 0.5093 0.6966; 0.8321 0.7502 0.6864; 0.6711 0.6645 0.9406; 0.8463 0.9088 0.9367"}}, "run_times": ["one phase's search with PET-MAD, and its r²SCAN+rVV10 relaxations in our DFT code, 2 runs (96 atoms): 149 to 184 s each on 8 vCPUs (AMD EPYC).", "r²SCAN+rVV10 relaxations and responses to fields and strains, for 1 phase, in our DFT code (96 atoms): 110 s on one H200.", "the phases relaxed again in r²SCAN, in our DFT code, with steps from PET-MAD (96 atoms): 59 s on 8 vCPUs (AMD EPYC).", "r²SCAN relaxations and responses to fields and strains, for 1 phase, in our DFT code (96 atoms): 76 s on one H200.", "the phases relaxed again in PBEsol, in our DFT code, with steps from PET-MAD (96 atoms): 45 s on 8 vCPUs (AMD EPYC).", "PBEsol relaxations and responses to fields and strains, for 1 phase, in our DFT code (96 atoms): 58 s on one H200.", "the phases relaxed again in LDA, in our DFT code, with steps from PET-MAD (96 atoms): 54 s on 8 vCPUs (AMD EPYC).", "LDA relaxations and responses to fields and strains, for 1 phase, in our DFT code (96 atoms): 64 s on one H200.", "HSE06 relaxations and responses to fields and strains, for 1 phase, in our DFT code (96 atoms): 205 s on one H200."]}